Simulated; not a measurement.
{"formula": "Ti3RhN", "space_group": "Pm-3m", "property": "electric field gradients and quadrupole couplings", "method": {"name": "r²SCAN", "program": "dft", "known_error": "In our tests on 74 crystals, 83 quadrupole couplings of various elements lay typically 10% from the measured ones, and within 25% four times in five, though small ones can be far off."}, "notes": ["The gradients are for atoms at rest. Vzz is the tensor's principal value of largest size. A coupling is the size of eQVzz/h, for the isotope's tabulated quadrupole moment Q (Stone, IAEA, INDC(NDS)-0833, 2021)."], "caution": "The crystal's structure or ground state is in some doubt; see the notes after the results.", "structure": {"cell": {"a": 4.072}, "sites": [["Ti", "3c", 0, 0.5, 0.5], ["Rh", "1a", 0, 0, 0], ["N", "1b", 0.5, 0.5, 0.5]], "relaxed_in": "r²SCAN", "starting_structure": "a calculated one from the Alexandria database"}, "values": {"sites": {"Ti": {"Vzz_1e21_V_per_m2": -7.86, "asymmetry": 0.0, "Vzz_axis": "along ⟨100⟩ (towards a neighbouring N)", "isotope": "49Ti", "quadrupole_coupling_size_MHz": 46.9, "highest_NQR_line_MHz": 10.1}, "Rh": {"Vzz_1e21_V_per_m2": 0.0}, "N": {"Vzz_1e21_V_per_m2": 0.0}}}, "ground_state": {"method": "r²SCAN", "program": "dft", "energy_above_hull_meV_per_atom": 79, "magnetic_order": "none"}, "notes_on_the_results": {"notes": ["Among the atoms of Ti, Vzz lies along 3 different directions.", "The remaining notes are on the crystal's structure and ground state.", "The crystal lies 79 meV per atom above another structure of this formula, one from Alexandria in space group Cmcm."]}, "run_times": {"this_property": ["r²SCAN single point with electric field gradients, 2 runs (5 atoms): 5 s (2,916 k-points) and 8 s (5,488 k-points) on 4 vCPUs (Intel Xeon)."]}}